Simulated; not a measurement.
{"formula": "La4GeSi", "space_group": "Pmmn", "property": "magnetic ground state among collinear orders", "method": {"name": "r²SCAN", "program": "dft", "known_error": "On metals with no moment on V to Ni or in an f shell in our tests, it told rightly whether a magnet has a net moment or is an antiferromagnet in 4 of 7, gave moments to 7 of 18 that have no magnetic order, and made weak magnets' moments several times too large. Its competing phases and elements may have used any of our builds. Put on one zero, their energies agreed within 0.13 meV per atom in nine of ten, but about one magnetic run in fifty ended in another state."}, "notes": ["The moments are spins alone, and a site's is that within a sphere whose radius is about 0.4 of its atom's shortest bond.", "A label such as La1 counts that element's sites, in the structure's order."], "caution": "Some of these results are doubtful; see the notes after them.", "structure": {"origin_choice": 2, "cell": {"a": 5.377, "b": 6.799, "c": 9.332}, "sites": [["La", "2a", 0.25, 0.25, 0.1021], ["La", "2b", 0.25, 0.75, 0.4271], ["La", "4e", 0.25, 0.0224, 0.7732], ["Ge", "2a", 0.25, 0.25, 0.4268], ["Si", "2b", 0.25, 0.75, 0.0896]], "relaxed_in": "r²SCAN", "starting_structure": "a calculated one from the Alexandria database"}, "values": {"magnetic_order": "antiferromagnetic", "kind_of_order_is_decided_in_this_method": true, "net_moment_μB_per_formula_unit": 0.0, "site_moments_μB": {"La1": [0.04, -0.04], "La2": [0.09, -0.09], "La3": [0.21, -0.21]}, "list_of_orders": [{"order": "the ground state's order (spins opposed in none of the La3–La3 pairs at 3.70 Å, all at 5.02 Å and none at 5.77 Å)", "energy_meV_per_magnetic_atom": -6.2}, {"order": "spins opposed in none of the La3–La3 pairs at 3.70 Å, all at 5.02 Å and all at 5.77 Å", "energy_meV_per_magnetic_atom": -5.2}, {"order": "spins opposed in none of the La3–La3 pairs at 3.70 Å, none at 5.02 Å and all at 5.77 Å", "energy_meV_per_magnetic_atom": -4.1}, {"order": "parallel spins", "energy_meV_per_magnetic_atom": 0}]}, "ground_state": {"method": "r²SCAN", "program": "dft", "energy_above_hull_meV_per_atom": 96}, "notes_on_the_results": {"notes": ["By their coarse meshes of k-points, the list's energies can be several meV off.", "Spins are parallel out to 3.70 Å, and opposed in all of the La3–La3 pairs at 5.02 Å and in none at 5.38 Å. The spins form (001) layers 4.2 to 5.1 Å apart, two up and two down. DFT often gives a metal weak moments that the real one lacks, so this one's may not be real.", "This is the lowest state found from 14 collinear starts. The list's distances and energies, per magnetic atom, are from rougher runs with fewer k-points, on the structure relaxed from parallel spins. With the full k-points, and relaxed only where that promised a gain, this state lies 5.9 meV per magnetic atom below parallel spins. Relaxing this order promised next to no gain, so its structure is the one to which the parallel start relaxed. The list leaves out further states, from 0.0 up. The atoms that count as magnetic here are half of the La."]}}